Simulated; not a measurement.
{"formula": "CuMgF4", "space_group": "I4/mcm", "property": "relaxed structure and formation energy", "method": {"name": "r²SCAN+U (U = 3 eV on Cu)", "program": "dft", "known_error": "On oxides, oxysalts and halides of mono- and divalent Cu in our tests, each left out of the fit of its elements' energies, it missed measured formation enthalpies by 0.02 eV per atom on average. Its competing phases and elements may have used any of our builds. Put on one zero, their energies agreed within 0.13 meV per atom in nine of ten, but about one magnetic run in fifty ended in another state."}, "notes": ["A learned potential took the relaxation's first steps, and DFT finished it. No distortion of lower symmetry was looked for, except any that an order of spins or orbitals brings, so the crystal may be unstable against one.", "The hull is built from a list of measured and predicted phases of these elements, in the same method. Most of those were relaxed by a learned potential and then loosely by DFT, which in a few left the potential's cell as it was.", "The energies of the metals with a U, and of O₂, F₂ and Cl₂, each have a shift that is fitted to measured formation enthalpies.", "The formation energy is relative to Cu's fitted energy, hcp Mg and F₂'s fitted energy.", "Our list of phases has no other structure of this formula, so none was compared.", "The relaxed crystal is itself among the listed phases, one from the Materials Project.", "Its gap is called direct or indirect in the zone of the magnetic cell, which is twice as large as the crystal's primitive cell and folds its bands.", "In our tests on five chlorides and bromides, the gap in r²SCAN with a U was up to 1.5 eV too narrow. We have tested no fluoride, whose gap may be several eV too narrow.", "r²SCAN+U can choose the wrong magnetic order, or give one to a crystal that really has none."], "caution": "Some of these results are doubtful; see the notes after them.", "structure": {"cell": {"a": 5.01, "c": 9.922}, "sites": [["Cu", "4d", 0, 0.5, 0], ["Mg", "4a", 0, 0, 0.25], ["F", "16l", 0.1922, 0.6922, 0.134]], "relaxed_in": "r²SCAN+U (U = 3 eV on Cu)", "before_relaxation": {"source": "a calculated one from the Materials Project", "space_group": "I4/mcm", "cell": {"a": 5.099, "c": 10.052}, "sites": [["Cu", "4d", 0, 0.5, 0], ["Mg", "4a", 0, 0, 0.25], ["F", "16l", 0.1881, 0.6881, 0.1365]]}}, "values": {"formation_energy_eV_per_atom": -2.788, "energy_above_hull_meV_per_atom": 76, "band_gap_eV": 3.6, "gap_is_direct": false, "least_direct_gap_eV": 3.62, "density_g_per_cm3": 4.37, "volume_Å3_per_atom": 10.38, "magnetic_order": "antiferromagnetic", "kind_of_order_is_decided_in_this_method": true, "net_moment_μB_per_formula_unit": 0.0, "dimensions_of_bonding": 3, "is_polar": false, "nearest_neighbours_Å": {"Cu–F": 1.9, "Mg–F": 2.15}, "neighbours": {"Cu": "8 F (4 at 1.90 and 4 at 2.55 Å) [CuF₄ square]", "Mg": "8 F at 2.15 Å", "F": "2 Cu at 1.90 and 2.55 Å and 2 Mg at 2.15 Å"}, "shortest_distances_of_other_pairs_Å": {"Cu–Mg": 3.53, "Cu–Cu": 3.54, "Mg–Mg": 3.54}, "lowest_mixture_of_other_formulas": [{"formula": "CuF2", "space_group": "P2_1/c", "share_of_atoms": 0.5, "formation_energy_eV_per_atom": -1.878, "structure_is_from": "the Materials Project"}, {"formula": "MgF2", "space_group": "P4_2/mnm", "share_of_atoms": 0.5, "formation_energy_eV_per_atom": -3.849, "structure_is_from": "the Materials Project"}], "energy_above_that_mixture_meV_per_atom": 76}, "notes_on_the_results": {"notes": ["Through its 8 F, Cu shares edges with 4 Cu and 8 Mg. Through its 8 F, Mg shares edges with 8 Cu and 4 Mg.", "Occupations of the d shells' natural orbitals, out of 1 for each spin, with U = 3 eV on Cu: Cu, majority 1.00 × 2, 0.99 × 3 and minority 1.00 × 2, 0.99 × 2, 0.22.", "The electrons with a U may settle in several states, and this is the lowest that a search found in this cell."]}, "run_times": {"relaxation_and_ground_state": ["The learned potential PET-MAD, first guess at the structure, which DFT may not use (12 atoms): 18 s on 4 vCPUs (Intel Xeon).", "r²SCAN+U single point, 15 runs: from 6 s (12 atoms, 75 k-points, light settings) to 18 s (12 atoms, 288 k-points, spin-polarised) on 4 vCPUs (AMD EPYC), summing to 2.9 min.", "r²SCAN+U single point (24 atoms, 144 k-points, spin-polarised): 13 s on 16 vCPUs (AMD EPYC).", "r²SCAN+U search for the lowest filling of the orbitals, 2 runs (spin-polarised, light settings): 8 s (24 atoms, 8 k-points) and 32 s (12 atoms, 16 k-points) on 4 vCPUs (AMD EPYC).", "r²SCAN+U relaxation (12 atoms, 75 k-points, spin-polarised, 6 steps): 15 s on 4 vCPUs (AMD EPYC).", "r²SCAN+U single point with band energies, 2 runs (24 atoms, 144 k-points, spin-polarised): 16 s (bands at 44 k-points) and 19 s (bands at 20 k-points) on 16 vCPUs (AMD EPYC).", "Together these used 29 vCPU-minutes."]}}